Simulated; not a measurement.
{"step": "HfF4* + Si* → HfF3* + SiF*", "face": "HfSi(210)", "about": "Part of a network of reactions for the thermal atomic layer deposition of HfSi on itself. The slab was cut from the crystal at rev-vdW-DF2's lattice (a = 6.878, b = 3.778, c = 5.234 Å), and is 6.0 Å thick, with its lowest 42% of atoms held and Si outermost. In rev-vdW-DF2 it had the lowest surface energy of 39 endings of 9 low-index faces that aren't polar, each in its smallest cell, at chemical potentials midway between those of the film's equilibria with its two neighbouring solids. In rev-vdW-DF2's tests of this slab with Cl, CO and an adatom, a finer k-mesh than the energies' moved an energy of adsorption by up to 0.004 eV (0.2%), a wider cell (where the site was the same) by 0.009 eV (0.5%), and more held layers by 0.07 eV (4.1%), where the percentages are of those energies' mean size.", "method": "Plane-wave PAW DFT in our DFT code. rev-vdW-DF2 made the structures and vibrations, from starts that learned potentials proposed, and r²SCAN+rVV10, optB88-vdW and RPBE are single points on those structures. optB88-vdW is close kin to rev-vdW-DF2, so their agreement shows little, and RPBE has no dispersion, so it binds large fragments too weakly. A star marks what is adsorbed. Each fragment is alone in its cell on a clean face, where a film that grows is crowded and rough. Energies are electronic, with no zero-point energy unless they say so. The slab is Hf24Si24, with its lowest 20 atoms held, in a cell of 1.07 nm² by 22.5 Å, with a dipole correction. Its k-mesh is 2×2 shifted for structures and 3×3 for energies, which are extrapolated from a Gaussian smearing of 0.2 eV. Each energy had a search for lower electronic states. rev-vdW-DF2's also tested for a magnet, and the other methods have spin only where it found one. Wavenumbers are with the slab held still, so by the reduced mass the stretch of a bond to one of its atoms is too low, by up to about half where that atom is much the lighter. Reactants and products are each at their lowest found, and apart, from runs that aren't among those timed here. For a metal complex that any cycle doses, a whole silane, H2, O2, O3 and N2O, that is only among the forms in which it lands from the gas. Atoms count as bonded within 1.22 times the sum of their covalent radii plus 0.1 Å, and hollows of different stacking aren't told apart.", "search": "The learned potential PET-MAD began 18 scans and 40 guesses with the bonds half made, and refined the lowest, which it also tried at 24 other places. Another learned potential climbed from 32 copies of the lowest tops. DFT tried 2 of the lowest paths, and a lower one may exist. Moves between sites and conformers are taken to be faster than the step. One calculator jumped between all these structures, which is the likely cause of any warning on its trajectory's energy.", "known_errors": ["Against 15 barriers of small molecules on Ru, Rh, Ir and NiAl, derived from measurements (three are those of functionals that match molecular beams, one of them RPBE), the mean absolute error was 0.41 eV (46% of the mean size) in rev-vdW-DF2, 0.50 (55%) in r²SCAN+rVV10, 0.35 (39%) in optB88-vdW and 0.16 (18%) in RPBE. On average rev-vdW-DF2 put the 7 from the gas 0.56 eV (77%) too low, the 5 splittings on the surface 0.29 eV (31%) too low and the 3 recombinations 0.28 eV (22%) too high. In rev-vdW-DF2, 29 differences between them of over 0.2 eV (0.87 on average) were 58% off, and 86% had the right sign. So rev-vdW-DF2 missed our pass mark (0.2 eV and 25%, with differences under 50% off and 85% right in sign). RPBE met it. Trends between faces are barely tested. No measured case had a halogen, a precursor or a large ligand, or was on Mo or a silicide.", "In all 26 whole reactions that were checked against tabulated enthalpies (of metal halides, carbonyls and RuO₄), all four methods put the way from the gaseous precursor to the film too far uphill, by a mean 1.6 to 1.9 eV a molecule (47% to 57% of the mean size). Their spread doesn't show this error, and how it's shared among the steps is unknown.", "A random 162 steps were searched again on PET-MAD alone, about three times as hard and from another seed. In rev-vdW-DF2 its top was over 0.1 eV lower (about 14% of a typical barrier) in 24, and that much higher in 11. Only 10 of the lower ones were converged saddles that lead to the products, and those were at most 0.5 eV lower.", "As a test of the program alone, VASP made r²SCAN+rVV10 single points on the same structures for 1099 steps of smaller fragments without spin. Its barriers differed from our DFT code's by a mean 0.004 eV (0.6% of their mean size), and by at most 0.03."], "outcome": "The top is a saddle that was converged on DFT's forces, with a negative curvature along its mode. DFT relaxations from its two sides gave the structures before and after it. Those could stop at 0.05 eV/Å, so either may be a shelf and no true minimum. It's the highest point of a path of several stages, not all of which DFT followed.", "top_above_the_reactants_eV": {"rev-vdW-DF2": 1.21, "r²SCAN+rVV10": 1.36, "optB88-vdW": 1.17, "RPBE": 1.0, "range": "0.36 eV, 30% of their mean size (0.19 eV without RPBE)"}, "reaction_energy_eV": {"rev-vdW-DF2": 1.04, "r²SCAN+rVV10": 1.27, "optB88-vdW": 1.01, "RPBE": 0.91, "range": "0.36 eV, 34% of their mean size (0.26 eV without RPBE)", "signs": "agree"}, "rates": {"about": "By transition-state theory, at kT/h over the highest in free energy of the top and the two sides, with no tunnelling, diffusion or count of equivalent paths. Where two fragments meet, a constant is per site, and is to be multiplied by both coverages. The adsorbate's atoms vibrate harmonically on a rigid slab, with imaginary modes and those under 50 cm⁻¹ raised to that, which understates the entropy of what is loosely bound.", "°C": [200, 300, 400], "forward": {"rev-vdW-DF2_zero_point_change_to_the_top_eV": -0.01, "rev-vdW-DF2_prefactor_over_the_top_at_300_°C_per_s": "8.7e+12", "log10_rate_constant_per_s": {"rev-vdW-DF2": [0.1, 2.4, 3.9], "r²SCAN+rVV10": [-1.4, 1.1, 2.9], "optB88-vdW": [0.6, 2.8, 4.3], "RPBE": [2.3, 4.2, 5.5], "range": [3.7, 3.1, 2.6], "range_without_RPBE": [2.0, 1.7, 1.4]}}, "backward": {"rev-vdW-DF2_zero_point_change_to_the_top_eV": 0.0, "rev-vdW-DF2_prefactor_over_the_top_at_300_°C_per_s": "3.4e+12", "log10_rate_constant_per_s": {"rev-vdW-DF2": [10.6, 11.0, 11.2], "r²SCAN+rVV10": [11.6, 11.7, 11.8], "optB88-vdW": [10.8, 11.1, 11.3], "RPBE": [11.5, 11.7, 11.8], "range": [1.0, 0.7, 0.6], "range_without_RPBE": [1.0, 0.7, 0.6]}}}, "in_rev-vdW-DF2": {"apart": {"HfF4*": "Hf to 3 Hf and 2 Si; F to 1 Hf (×3)", "Si*": "Si to 3 Hf and 2 Si", "HfF3*": "Hf to 3 Hf and 2 Si; F to 1 Hf (×2)", "SiF*": "F to 1 Hf; Si to 2 Hf and 1 Si"}, "along_the_path": {"before": {"eV_against_the_top_on_the_structures_mesh": -0.2, "parting_Hf1–F2_Å": 2.97, "forming_F2–Si6_Å": 1.81, "bonded": "Hf to 3 Hf and 2 Si; F to 1 Hf (×3); Si to 2 Hf and 1 Si"}, "top": {"eV_against_the_top_on_the_structures_mesh": 0.0, "parting_Hf1–F2_Å": 3.51, "forming_F2–Si6_Å": 1.68, "bonded": "Hf to 3 Hf and 2 Si; F to 1 Hf (×2); Si to 2 Hf and 1 Si"}, "after": {"eV_against_the_top_on_the_structures_mesh": -0.68, "parting_Hf1–F2_Å": 4.09, "forming_F2–Si6_Å": 1.77, "bonded": "Hf to 2 Hf and 2 Si; F to 1 Hf (×3); Si to 2 Hf and 1 Si"}}, "at_the_top": {"bonds_to_the_slab_Å": {"Hf1–Si(s)": [2.79, 2.85], "Hf1–Hf(s)": [3.37, 3.47, 3.74], "F4–Hf(s)": [2.15], "F5–Hf(s)": [2.15], "Si6–Si(s)": [2.52], "Si6–Hf(s)": [2.73, 2.97]}, "own_bonds_Å": {"Hf1–F3": 1.91, "Hf1–F4": 2.09, "Hf1–F5": 2.08, "Hf1–Si6": 2.77, "F2–Si6": 1.68}, "bader_charge_e": -0.81, "bader_charges_e": {"Hf1": 2.1, "F2": -0.89, "F3": -0.67, "F4": -0.76, "F5": -0.76, "Si6": 0.16}, "work_function_eV": {"clean": 4.4, "with_it": 5.39}, "d_band_centre_of_the_bonded_atoms_when_clean_eV": 1.39, "largest_move_of_a_slab_atom_Å": 0.24, "wavenumbers_cm-1": "78i 60 68 98 103 116 120 133 152 155 223 274 338 361 392 396 613 653", "structure_Å": "Hf1 0.00 0.00 1.85; F2 -3.50 -0.04 2.14; F3 0.11 0.05 3.75; F4 1.65 -1.27 1.81; F5 -0.32 2.05 1.81; Si6 -2.45 -1.27 1.66; Si(s) 0.15 0.26 -0.93; Hf(s) -2.57 0.28 -0.86; Hf(s) 1.94 -1.78 -0.25; Hf(s) -0.43 2.76 -0.22; Si(s) -0.78 -1.90 -0.13; Hf(s) -3.22 -2.97 -0.33"}}, "run_times": ["a search for a fragment's poses with the learned potential PET-MAD (53 atoms): 511 s on 16 vCPUs (AMD EPYC).", "a search for a step's saddles with the learned potential PET-MAD (54 atoms): 638 s on 16 vCPUs (Intel Xeon).", "rev-vdW-DF2 search for a saddle and its ends in our DFT code, with the learned potential PET-MAD choosing the steps, 2 runs (54 atoms): 422 to 470 s each on 16 vCPUs (AMD EPYC, Intel Xeon).", "rev-vdW-DF2 relaxation of a slab in our DFT code (48 atoms): 69 s on 16 vCPUs (Intel Xeon).", "rev-vdW-DF2 single point on a slab in our DFT code, with a search for lower electronic states, 3 runs (48 to 54 atoms): 25 to 248 s each on 16 vCPUs (AMD EPYC, Intel Xeon).", "r²SCAN+rVV10 single point on a slab in our DFT code, with a search for lower electronic states, 2 runs (48 to 54 atoms): 90 to 127 s each on 16 vCPUs (AMD EPYC).", "optB88-vdW single point on a slab in our DFT code, with a search for lower electronic states, 2 runs (48 to 54 atoms): 32 to 50 s each on 16 vCPUs (AMD EPYC).", "RPBE single point on a slab in our DFT code, with a search for lower electronic states, 2 runs (48 to 54 atoms): 24 to 31 s each on 16 vCPUs (AMD EPYC).", "searches for saddles and their ends with a learned potential, and not DFT (54 atoms): 14 s on one shared H100.", "rev-vdW-DF2 force constants of an adsorbate by finite differences in our DFT code (54 atoms): 386 s on 16 vCPUs (AMD EPYC)."]}